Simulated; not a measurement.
{"formula": "Li3CdGa", "space_group": "P2_1/m", "property": "orbital make-up of the electronic states", "method": {"name": "r²SCAN, with Löwdin's projections of the states", "program": "our DFT code", "known_error": "In our tests on 61 crystals, our DFT code and VASP agreed within 0.05 eV on a centre and 1 point on a share nine times in ten, but another choice of orbitals often changes a share by 10 to 60% of itself, and typically moves a centre by 0.1 eV, or by 0.3 for an early metal's d and 0.7 for a metal's p."}, "notes": ["Our DFT code projects the states on free atoms' orbitals, made orthogonal by Löwdin's method, and our own script averages over energy, so counts and shares are approximate.", "A shell's centre is the mean energy of the middle 80% of its filled states, over all its element's atoms, and its marks are the means around their 10% and 90% points. Its count includes its share of the bonds, so a formally empty shell has one too.", "In our tests against measurement (in arXiv:1505.05245 and arXiv:2007.11150), r²SCAN put the d states of Zn and Cd 1.6 to 3.2 eV too high.", "Energies are from the Fermi level, and states are counted down to −17 eV. A shell may have gaps between its marks, so its centre is a mean and needn't be a level. Weight in a distant band can pull a mark far out, and the centre too.", "Densities of states are of both spins, and are converged to about 5%, except beside narrow peaks and in dips. Those at the Fermi level are averaged over about 0.1 eV, so beside a steep edge they take in its tail."], "caution": "Some of these results are doubtful; see the notes after them.", "values": {"filled_shells": {"Cd 4d": {"electrons_per_atom": 10.0, "centre_eV": -9.14, "lower_mark_eV": -9.5, "upper_mark_eV": -8.7}, "Ga 4s": {"electrons_per_atom": 1.3, "centre_eV": -6.18, "lower_mark_eV": -8.6, "upper_mark_eV": -2.4}, "Ga 4p": {"electrons_per_atom": 3.0, "centre_eV": -2.22, "lower_mark_eV": -5.8, "upper_mark_eV": -0.6}}, "states_at_the_fermi_level_per_eV_per_atom": 0.24, "mean_states_per_eV_per_atom_in_ranges_from_the_fermi_level": {"−1.5 to 0 eV": 0.31, "−0.3 to 0 eV": 0.25, "0 to 0.3 eV": 0.24, "0 to 1.5 eV": 0.21}, "shares_at_the_fermi_level_percent": {"Ga 4p": 34, "Ga 4s": 3, "the rest": 62}, "states_at_the_fermi_level_per_eV_per_atom_of_its_element": {"Cd 4d": 0.005, "Ga 4s": 0.04, "Ga 4p": 0.41}}, "structure": {"cell": {"a": 5.449, "b": 4.436, "c": 7.015, "beta": 100.99}, "sites": [["Li", "2e", 0.0455, 0.25, 0.3325], ["Li", "2e", 0.2425, 0.25, 0.7485], ["Li", "2e", 0.4358, 0.25, 0.1424], ["Cd", "2e", 0.6593, 0.25, 0.5591], ["Ga", "2e", 0.864, 0.25, 0.9535]], "relaxed_in": "r²SCAN", "starting_structure": "a calculated one from the Alexandria database"}, "ground_state": {"method": "r²SCAN", "program": "our DFT code", "energy_above_hull_meV_per_atom": 12, "magnetic_order": "none"}, "notes_on_the_results": {"notes": ["Within 1.5 eV of the Fermi level the density of states, per eV and atom and averaged over about 0.1 eV, is highest (0.42) at the lower end of that range. Within 1.5 eV of the Fermi level it is lowest (0.16) at the upper end of that range.", "The rest of the states lies in shells that aren't named, such as most elements' outer s, or in no orbital, as between the atoms. At the Fermi level it is so large that the named shells are a poor description. Most metals' empty p shells aren't projected on, so their neighbours' counts and shares take in part of that weight."]}, "run_times": {"this_property": ["Our DFT code, r²SCAN single point with density of states (10 atoms, 280 k-points, 1,800-point k-mesh for the density of states): 29 s on 16 vCPUs (Intel Xeon)."]}}